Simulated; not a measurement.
{"film": "amorphous InGaZnO₄ of low density (5.24 g/cm³)", "defect": "one added H", "method": "Plane-wave PAW DFT in VASP 6.6.1, with the potentials In_d, Ga_d_GW, Zn, O and H, at 450 eV, in a periodic amorphous cell of about 72 metal atoms, made self-consistent at the one k-point (¼, ¼, ¼). Each run begins with a rough one in PBEsol, which in a charged cell gives a BRMIX warning, as it starts from neutral atoms. Every run is a single point at a structure that r²SCAN relaxed in our DFT code, in a cell that a learned potential had quenched. A defect's structure is a minimum from a search about one site. It needn't be the lowest there, nor its charge the stable one. The cell has one defect for about 100 O, and a uniform background cancels any charge. Its O are matched to the perfect film's by the least movement, which also names any vacant site, and a distance from the defect is from the nearest of that site and its H. r²SCAN and LAK are meta-GGAs, and HSE06 is a screened hybrid. A shift is a core electron's binding energy, as XPS sees it, less its element's mean in the perfect cell. An initial-state shift has no hole, and is that of the depth of r²SCAN's 1s level, for the metals too. A shift with the hole comes from the cost in total energy of taking an electron from one atom's O 1s, In 3d, Ga 2p or Zn 2p shell and out of the cell, while the valence electrons relax, without spin, and the atoms and the other core electrons are held. That cost less the 1s level's depth is set against its mean over eight O, or two atoms of that metal, drawn at random from the perfect cell, and the difference is added to the initial-state shift. A defect's cell is aligned with the perfect one on the levels of the half of the atoms that lie furthest from the defect. The atoms described are any hydroxyl's O, the nearest metal to any H on metal and, where electrons are trapped, the nearby metal or pair of metals whose spheres gain most s electrons in r²SCAN. Beside an H, those must also match the metals that hold the electrons in our DFT code. If that leaves no O or no metal, the most changed one is added, which is that within 4 Å whose 1s level the defect moves most, up or down. In, Ga and Zn count as bonded to O within 2.65, 2.35 and 2.5 Å, and to H within 2.45, 2.2 and 2.25, and H to O within 1.3.", "film's_making": "The film is modelled by 8 cubic, periodic and stoichiometric cells of 168 atoms, with no surface and no hydrogen of their own. A learned potential cooled each from a melt, at 10 K/ps from 1,900 to 700 K, in a swollen box that it then released, which left it less dense, with wider voids. r²SCAN relaxed the cells to zero pressure, though a cube keeps a shear stress of about 1 GPa, and aged them: it put a vacancy (neutral, and +2) or a proton at each O, or a hydride beside each metal atom, relaxed, undid that and relaxed again, and kept any form that was over 0.04 eV lower with no O–O or metal–metal bond. A wider search can still find lower ones. A sputtered or ALD film isn't made so, and its structure may differ.", "known_errors": "An initial-state shift can have the wrong sign beside a defect: in our first 450 or so defects, r²SCAN's hole added 0.4 to 1.0 eV at a hydroxyl, and took 0.3 to 1.0 eV from a metal with trapped electrons, 0.2 ± 0.1 from a hydride's metal and 0.1 ± 0.2 from an O beside a vacancy. Beside a charged defect that was alone, with no free carriers, the shifts would be roughly 0.2 eV higher for each positive charge and lower for each negative one, which can be 100% of them, and that isn't added. The few drawn atoms leave the zero of the shifts with a hole unsure by about 0.04 eV, or 8% of a shift of 0.5 eV. In five defects' cells, a cutoff of 600 eV or four k-points moved r²SCAN's shifts by at most 0.01 eV, or 2% of their mean size. Between gases, such shifts were within about 5% of those of PySCF with all electrons, though each metal had only two or three gases. No larger cell was tried, and no second code has repeated a film.", "lab_check": "Against hydroxyls' measured O 1s shifts in eight crystalline hydroxides and oxyhydroxides, r²SCAN's were 14% (0.16 eV) off on average, mostly too small, which passes our bar of 25%. LAK's and HSE06's were 12% off. In amorphous InGaZnO₄, ZnGa₂O₄ and ZnAl₂O₄, seven separations of O 1s from a metal's line, less the same in that metal's own oxide, were 92% (0.23 eV) off in r²SCAN, which misses that bar, though the sources themselves scatter by 0.1 to 0.3 eV. The shifts of metal–metal bonds in GaSe and InSe had the right sign and were 33% too small, but are too few for a test. No shift at a vacancy or a hydride was checked.", "series": "XPS shifts: added H atoms in amorphous InGaZnO₄ of low density (5.24 g/cm³)", "cell": {"name": "cell 7, site 163", "atoms_with_no_defect": "In24 Ga24 Zn24 O96", "side_Å": 13.43, "film's_density_g/cm³": 5.24}, "charge": "−1", "hydrogen_is": "H on metal", "atoms_within_4_Å_of_the_defect_or_described_below,_by_their_numbers_in_this_cell,_xyz_in_Å": "H 168: 0.00 0.00 0.00; In 3: 1.65 0.33 0.74; Zn 61: -0.95 1.73 -0.35; Zn 63: -0.31 -2.42 0.19; Zn 48: 0.44 -0.38 -2.44; O 113: -0.98 0.96 -2.15; O 163: 0.88 2.44 0.32; O 147: 1.52 -1.79 1.23; O 127: -1.42 -1.57 1.66; O 89: -0.24 -2.10 -1.70; O 90: 2.18 0.38 -1.70; O 125: -1.58 1.86 1.44; O 126: 1.04 0.88 2.77; In 8: -2.51 0.16 1.92; In 6: 0.25 -1.83 2.88; In 21: 0.14 2.81 2.37; O 154: 3.64 1.06 0.61; O 107: -3.54 1.33 -0.77; In 19: -2.93 0.29 -2.58; Ga 38: 1.33 3.63 -0.94", "about_this_form": ["This form came from a search for H on metal, which usually isn't the lowest at this charge: in r²SCAN a hydroxyl beside a metal–metal bond is often lower."], "atoms": [{"line": "O 1s of atom 163", "is": "the most changed O within 4 Å", "neighbours_(and_how_many_O_each_metal_has)": "Ga at 1.79 Å (4 O), Zn at 2.08 Å (4 O), In at 2.21 Å (6 O), In at 2.28 Å (5 O)", "from_the_defect_Å": 2.61, "in_the_perfect_film": "Ga at 1.82 Å (4 O), Zn at 2.10 Å (4 O), In at 2.20 Å (5 O), In at 2.27 Å (6 O)", "moved_from_there_Å": 0.18, "initial-state_shift_in_r²SCAN_eV": -0.03, "of_which_the_change_from_the_perfect_film_eV": -0.55, "shift_with_the_hole_eV": {"r²SCAN": -0.2, "LAK": -0.2, "HSE06": -0.24}}, {"line": "In 3d of atom 3", "is": "the nearest metal to an H on metal", "neighbours": "O at 2.12, 2.18, 2.19, 2.28 and 2.50 Å; H at 1.83 Å; nearest metal Ga at 2.92 Å", "from_the_defect_Å": 1.83, "in_the_perfect_film": "O at 2.09, 2.09, 2.16, 2.20 and 2.35 Å; nearest metal Ga at 2.84 Å", "moved_from_there_Å": 0.28, "initial-state_shift_in_r²SCAN_eV": -0.07, "of_which_the_change_from_the_perfect_film_eV": -0.54, "shift_with_the_hole_eV": {"r²SCAN": -0.29, "LAK": -0.26, "HSE06": -0.32}}], "other_atoms_within_4_Å": {"columns": "the atom (and its neighbours), its distance from the defect in Å, its initial-state shift in r²SCAN, and the change in that from the perfect film, in eV", "rows": ["Zn 61 (4 O and 1 H, was 4 O) 2.01 -0.09 -0.20", "Zn 63 (4 O) 2.45 0.07 -0.10", "Zn 48 (4 O) 2.51 -0.30 -0.17", "O 113 (In2Zn2) 2.55 -0.08 -0.24", "O 147 (In2Zn2) 2.65 -0.02 -0.36", "O 127 (In2Zn) 2.69 -0.40 -0.21", "O 89 (GaZn2) 2.71 -0.13 -0.11", "O 90 (In2GaZn) 2.79 -0.33 -0.34", "O 125 (In2Zn) 2.83 -0.88 -0.27", "O 126 (In3) 3.08 -0.34 -0.34", "In 8 (4 O) 3.17 -0.11 -0.13", "In 6 (4 O) 3.42 -0.18 -0.14", "In 21 (6 O) 3.68 -0.29 -0.24", "O 154 (InGaZn) 3.84 -0.24 -0.21", "O 107 (InGa2) 3.86 0.13 -0.12", "In 19 (6 O) 3.91 0.30 -0.12", "Ga 38 (4 O) 3.98 -0.03 -0.22"]}, "initial-state_shifts_in_r²SCAN_of_the_cell's_96_O": {"mean_change_from_the_perfect_film_of_the_10_within_4_Å_eV": -0.27, "greatest_eV": {"here": 0.85, "at_the_same_sites_in_the_perfect_film": 0.86}, "number_over_+0.8_eV": {"here": 2, "at_the_same_sites_in_the_perfect_film": 1}}, "rough_addition_to_the_shifts_beside_the_defect_if_it_were_alone,_with_no_background_or_free_carriers,_as_a_point_charge_in_the_film's_calculated_static_permittivity_eV": -0.25, "mean_seconds_for_one_hole_on_16_vCPUs,_with_the_last_two_starting_from_r²SCAN's_orbitals": {"the start in PBEsol": 428, "r²SCAN": 676, "LAK": 931, "HSE06": 3799}, "run_times": ["r²SCAN ground state, with core levels and field gradients, in VASP, 2 runs (168 to 169 atoms): 525 to 598 s each on 16 vCPUs (AMD EPYC, Intel Xeon).", "single points with a core hole in r²SCAN, then LAK, then HSE06, in VASP, 2 runs (169 atoms): 5,377 to 6,294 s each on 16 vCPUs (AMD EPYC, Intel Xeon).", "LAK ground state, with core levels and field gradients, in VASP (169 atoms): 1,003 s on 16 vCPUs (AMD EPYC).", "HSE06 ground state, with core levels and field gradients, in VASP (169 atoms): 3,040 s on 16 vCPUs (Intel Xeon)."]}